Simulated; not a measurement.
{"molecule": "Hf(NH2)(NMe2)2", "what": "How amidobis(dimethylamido)hafnium ionises, takes up an electron and breaks into ions, in the gas", "formula": "C4H14HfN3", "ligands": {"NH2": "amido", "NMe2": "dimethylamido"}, "about": "Each species is calculated as one molecule in vacuum, in its lowest form found. Molecules are chosen to fill series, and some have never been made.", "series": ["The ions of M(NH2)(NMe2)2, in the gas", "The ions of Hf(NMe2)2X, in the gas", "The ions of Hf(NH2)X2, in the gas", "The ions of Hf(NH2)ₙ(NMe2)2, in the gas", "The ions of Hf(NH2)₃₋ₙ(NMe2)ₙ, in the gas", "The ions of Hf(NH2)(NMe2)ₙ, in the gas", "Ions by the loss of NH2 from M(NH2)(NMe2)2, in the gas", "Ions by the loss of X from Hf(NMe2)2X, in the gas", "Ions by the loss of NH2 from Hf(NH2)X2, in the gas", "Ions by the loss of NH2 from Hf(NH2)₃₋ₙ(NMe2)ₙ, in the gas", "Ions by the loss of NH2 from Hf(NH2)(NMe2)ₙ, in the gas", "Ions by the loss of NMe2 from M(NH2)(NMe2)2, in the gas", "Ions by the loss of NMe2 from Hf(NMe2)2X, in the gas", "Ions by the loss of X from Hf(NH2)X2, in the gas", "Ions by the loss of NMe2 from Hf(NH2)ₙ(NMe2)2, in the gas", "Ions by the loss of NMe2 from Hf(NH2)₃₋ₙ(NMe2)ₙ, in the gas", "Ions by the loss of NMe2 from Hf(NH2)(NMe2)ₙ, in the gas"], "method": {"program": "PySCF 2.15.1, with density fitting. Our own code converges most of its orbitals, by direct minimisation, moves the atoms, and does some of its sums in a faster order.", "structures": "Relaxed in ωB97X-D3(BJ) and def2-TZVP (def2-SVP on C and H past 12 atoms), with core potentials beyond Kr, and with diffuse s and p functions for an anion. Differences of its forces gave the harmonic vibrations. Hirshfeld's charges and spins rest on spherical, spin-restricted Hartree–Fock atoms in their ground configurations, with fractional fillings.", "search": "A neutral's shapes, conformers and spins were searched with the learned potential OrbMol-v2, and then with DFT. Each ion was relaxed in its likely spins, first in def2-SVP, from the neutral's structure, from forms that the potential proposed and, with up to 8 atoms, from stretched and bent ones. NMe2⁺ also started with a hydrogen moved on to the radical's N, O or S. An ion is given in the lowest form that any start reached, even if its bonds changed. Other isomers weren't searched for, and may lie lower.", "energies": "Differences of single points on those structures, with all electrons and scalar relativity (X2C), in x2c-TZVPPall with diffuse s, p and d functions (on H, x2c-TZVPall with a diffuse s). Each electronic state is the lowest found in ωB97X-D3(BJ), and the other methods start from it. Open shells are unrestricted, and so is a singlet where that was found to lower it. The main method is ωB97M-V, whose VV10 term is added after convergence, and B2GP-PLYP is a double hybrid. Each species has the spin that is lowest in ωB97M-V, unless all three other functionals put another lower. PBE0, and r²SCAN more so, tend to spread a hole or an extra electron too widely, which makes such ions too stable. An anion counts only if it holds its electron, in ωB97M-V and at its own structure, since the energy of one that doesn't depends on the basis.", "shared_terms": "Every method's value includes the same spin–orbit shift, from two-component X2C with Boettger's screening, in a split-valence basis, with 30% exact and 70% non-collinear Slater exchange, whose spin part is scaled where a transition metal's spin would otherwise change. In tests that scaling itself lowered a state by up to 0.14 eV (2% of an ionisation energy), and which states had it isn't recorded. The shift can also miss much of a degenerate level's lowering, which matters most in small radicals of heavy metals. Adiabatic values and thresholds are for 0 K, with the same unscaled zero-point energies. Vertical ones have none. An affinity is positive where the anion lies below the neutral.", "neutrals_whose_search_was_refined_in_PBE0-D3(BJ)_in_dft": ["Hf(NH2)(NMe2)2", "Hf(NMe2)2", "NH2", "NMe2"]}, "checks_against_measurements": ["On 24 measured vertical ionisation energies of transition metals' compounds (d⁰ and d¹⁰ halides and oxides, metallocenes and two carbonyls), ωB97M-V is off by a mean of 0.22 eV (2.3%), which passes the limit of 5% that was set beforehand, as do its trends. It had no case like this one, so this counts as unchecked.", "On 23 measured adiabatic ionisation energies of transition metals' compounds (small oxides, carbonyls, Cp compounds and three monofluorides), ωB97M-V is off by a mean of 0.22 eV (2.9%), which passes the limit of 5% that was set beforehand, as do its trends. It had no case like this one, so this counts as unchecked.", "On 36 measured adiabatic electron affinities of transition metals' compounds (mostly oxides and carbonyls, with only two halides), ωB97M-V is off by a mean of 0.20 eV (9.8%), which passes the limit of 12% that was set beforehand, as do its trends. It had no case like this one, so this counts as unchecked.", "On 14 measured vertical detachment energies (two thirds of them of metal halides' closed-shell anions), ωB97M-V is off by a mean of 0.13 eV (2.7%), but that is too few to judge. It gave no value for 1 more. Its mean signed error is -2.0%, and its largest is 0.22 eV. Its differences between related molecules are 17% off, and 5 of the 5 that are clearly not zero have the right sign. The other methods' mean errors are PBE0-D3(BJ) 11.1% on 14, r²SCAN-D4 15.0% on 14, B2GP-PLYP-D3(BJ) 5.4% on 14, CCSD(T) 1.2% on 14.", "On 16 measured thresholds of dissociative ionisation (of halomethanes, three hydrides and three carbonyls), ωB97M-V is off by a mean of 0.25 eV (2.1%), which passes the limit of 3% that was set beforehand, as do its trends. It had no case like this one, so this counts as unchecked.", "Vertical affinities and the other thresholds have no check of their own."], "check_of_the_search": "120 of these molecules, of up to 25 atoms, were drawn at random and calculated again from other starts, with twice the search. Of 63 main-group ones, 59 kept their ionisation energies and adiabatic affinity within 0.05 eV (about 0.5% of an ionisation energy), and in 1 a value changed by over 0.2 eV or only one search found the ion. Of 57 with a transition metal, 54 kept their ionisation energies and adiabatic affinity within 0.05 eV (about 0.5% of an ionisation energy), and in none a value changed by over 0.2 eV or only one search found the ion.", "check_in_a_second_code": "Psi4 1.11 repeated ωB97M-V's single points for 56 small molecules drawn at random, from its own first guess and with no search for the electronic state. Of 99 adiabatic ionisation energies and affinities, 88 agree within 0.02 eV (about 0.2% of an ionisation energy, or 1% of an affinity), and 9 differ by over 0.1 eV. In 8 of those Psi4's total energies are the higher, as they would be if it stopped in a higher state. The median difference is 0.3 meV. ", "ionisation": {"vertical_ionisation_energy": {"eV": {"ωB97M-V": 5.56, "PBE0-D3(BJ)": 5.59, "r²SCAN-D4": 5.66, "B2GP-PLYP-D3(BJ)": 5.51}, "agreement": "They agree on its sign, and span 0.15 eV (3% of ωB97M-V's).", "of_which_eV": {"spin–orbit": 0.0}}, "adiabatic_ionisation_energy": {"eV": {"ωB97M-V": 5.41, "PBE0-D3(BJ)": 5.43, "r²SCAN-D4": 5.47, "B2GP-PLYP-D3(BJ)": 5.37}, "agreement": "They agree on its sign, and span 0.10 eV (2% of ωB97M-V's).", "of_which_eV": {"zero-point": 0.08, "spin–orbit": -0.03}}, "the_ion's_relaxation_from_the_neutral's_structure_in_ωB97M-V_eV": -0.2, "the_orbital_that_is_emptied_in_ωB97M-V": {"percent_on": {"Hf 5d": 59, "Hf 6s": 35}, "rms_radius_Å": 1.8, "without_that_electron_it_is_a": "singlet"}}, "attachment": {"adiabatic_electron_affinity": {"eV": {"ωB97M-V": 0.17, "PBE0-D3(BJ)": 0.1, "r²SCAN-D4": 0.06, "B2GP-PLYP-D3(BJ)": 0.25}, "agreement": "They agree on its sign, and span 0.19 eV (112% of ωB97M-V's).", "of_which_eV": {"zero-point": 0.09, "spin–orbit": -0.01}}, "anion's_vertical_detachment_energy": {"eV": {"ωB97M-V": 0.34, "PBE0-D3(BJ)": 0.3, "r²SCAN-D4": 0.27, "B2GP-PLYP-D3(BJ)": 0.43}, "agreement": "They agree on its sign, and span 0.16 eV (47% of ωB97M-V's).", "of_which_eV": {"spin–orbit": 0.0}}, "the_extra_electron's_orbital_in_the_relaxed_anion_in_ωB97M-V": {"percent_on": {"Hf 5d": 47, "Hf 6s": 39, "beyond the free atoms' filled and partly filled shells": 8}, "rms_radius_Å": 2.5, "without_that_electron_it_is_a": "doublet"}, "notes": ["At the neutral's structure, Hf(NH2)(NMe2)2⁻ isn't bound in these calculations, so no vertical affinity is given."]}, "breaking": {"a_threshold_is": "The least energy that an electron has to bring, for two parts at rest in their lowest forms. An ion can appear later than that, since no barrier or rate of breaking is calculated, and attachment happens only at the molecule's resonances, which aren't calculated either. A negative threshold means that the step gives out energy. To break a bond into neutrals or an ion pair, an electron usually has to excite the molecule first, which can take several eV more than the energy given. Only the breaks that are listed were calculated, and another, such as one within a ligand or the loss of H2 or HX, may need less.", "breaks": [{"parts": [{"species": "Hf(NMe2)2", "name": "bis(dimethylamido)hafnium", "spins": {"Hf(NMe2)2": "singlet", "Hf(NMe2)2⁺": "doublet", "Hf(NMe2)2⁻": "doublet"}, "in_ωB97M-V_eV": {"adiabatic ionisation energy": 5.87, "adiabatic electron affinity": -0.09}}, {"species": "NH2", "name": "amino radical", "spins": {"NH2": "doublet", "NH2⁺": "triplet", "NH2⁻": "singlet"}, "in_ωB97M-V_eV": {"adiabatic ionisation energy": 11.11, "adiabatic electron affinity": 0.67}}], "thresholds": [{"bond dissociation energy at 0 K": "Hf(NH2)(NMe2)2 → Hf(NMe2)2 + NH2", "eV": {"ωB97M-V": 4.21, "PBE0-D3(BJ)": 4.33, "r²SCAN-D4": 4.52, "B2GP-PLYP-D3(BJ)": 4.26}, "agreement": "They agree on its sign, and span 0.31 eV (7% of ωB97M-V's).", "of_which_eV": {"zero-point": -0.14, "spin–orbit": 0.02}}, {"dissociative ionisation": "e⁻ + Hf(NH2)(NMe2)2 → Hf(NMe2)2⁺ + NH2 + 2 e⁻", "eV": {"ωB97M-V": 10.08, "PBE0-D3(BJ)": 9.94, "r²SCAN-D4": 9.96, "B2GP-PLYP-D3(BJ)": 9.98}, "agreement": "They agree on its sign, and span 0.14 eV (1% of ωB97M-V's).", "of_which_eV": {"zero-point": -0.11, "spin–orbit": 0.0}, "dissociation_energy_of_Hf(NH2)(NMe2)2⁺_into_these_in_ωB97M-V_eV": 4.67}, {"dissociative ionisation": "e⁻ + Hf(NH2)(NMe2)2 → Hf(NMe2)2 + NH2⁺ + 2 e⁻", "eV": {"ωB97M-V": 15.32, "PBE0-D3(BJ)": 15.42, "r²SCAN-D4": 15.6, "B2GP-PLYP-D3(BJ)": 15.34}, "agreement": "They agree on its sign, and span 0.28 eV (2% of ωB97M-V's).", "of_which_eV": {"zero-point": -0.2, "spin–orbit": 0.02}, "dissociation_energy_of_Hf(NH2)(NMe2)2⁺_into_these_in_ωB97M-V_eV": 9.91}, {"dissociative attachment": "e⁻ + Hf(NH2)(NMe2)2 → Hf(NMe2)2⁻ + NH2", "eV": {"ωB97M-V": 4.3, "PBE0-D3(BJ)": 4.24, "r²SCAN-D4": 4.27, "B2GP-PLYP-D3(BJ)": 4.32}, "agreement": "They agree on its sign, and span 0.08 eV (2% of ωB97M-V's).", "of_which_eV": {"zero-point": -0.19, "spin–orbit": -0.04}, "dissociation_energy_of_Hf(NH2)(NMe2)2⁻_into_these_in_ωB97M-V_eV": 4.47}, {"dissociative attachment": "e⁻ + Hf(NH2)(NMe2)2 → Hf(NMe2)2 + NH2⁻", "eV": {"ωB97M-V": 3.54, "PBE0-D3(BJ)": 3.79, "r²SCAN-D4": 3.99, "B2GP-PLYP-D3(BJ)": 3.62}, "agreement": "They agree on its sign, and span 0.45 eV (13% of ωB97M-V's).", "of_which_eV": {"zero-point": -0.15, "spin–orbit": 0.02}, "dissociation_energy_of_Hf(NH2)(NMe2)2⁻_into_these_in_ωB97M-V_eV": 3.71}, {"ion pair": "e⁻ + Hf(NH2)(NMe2)2 → Hf(NMe2)2⁺ + NH2⁻ + e⁻", "eV": {"ωB97M-V": 9.41, "PBE0-D3(BJ)": 9.4, "r²SCAN-D4": 9.43, "B2GP-PLYP-D3(BJ)": 9.33}, "agreement": "They agree on its sign, and span 0.10 eV (1% of ωB97M-V's).", "of_which_eV": {"zero-point": -0.12, "spin–orbit": 0.0}}]}, {"parts": [{"species": "Hf(NH2)(NMe2)", "name": "amido(dimethylamido)hafnium", "spins": {"Hf(NH2)(NMe2)": "singlet", "Hf(NH2)(NMe2)⁺": "doublet", "Hf(NH2)(NMe2)⁻": "doublet"}, "in_ωB97M-V_eV": {"adiabatic ionisation energy": 6.12, "adiabatic electron affinity": 0.01}}, {"species": "NMe2", "name": "dimethylaminyl radical", "spins": {"NMe2": "doublet", "NMe2⁺": "singlet", "NMe2⁻": "singlet"}, "in_ωB97M-V_eV": {"adiabatic ionisation energy, to NMe2⁺ (rearranged)": 5.76, "adiabatic electron affinity": 0.47}, "notes": ["NMe2⁺ has 1 stretched or broken C–H bond (1.97 Å) and 1 new N–H contact at a bonding distance (1.02 Å).", "In the search's def2-SVP, the lowest form with the neutral's bonds is a triplet 3.2 eV higher, which may not be a minimum."]}], "thresholds": [{"bond dissociation energy at 0 K": "Hf(NH2)(NMe2)2 → Hf(NH2)(NMe2) + NMe2", "eV": {"ωB97M-V": 3.69, "PBE0-D3(BJ)": 3.81, "r²SCAN-D4": 4.04, "B2GP-PLYP-D3(BJ)": 3.82}, "agreement": "They agree on its sign, and span 0.35 eV (9% of ωB97M-V's).", "of_which_eV": {"zero-point": -0.1, "spin–orbit": 0.03}}, {"dissociative ionisation": "e⁻ + Hf(NH2)(NMe2)2 → Hf(NH2)(NMe2)⁺ + NMe2 + 2 e⁻", "eV": {"ωB97M-V": 9.8, "PBE0-D3(BJ)": 9.67, "r²SCAN-D4": 9.69, "B2GP-PLYP-D3(BJ)": 9.8}, "agreement": "They agree on its sign, and span 0.13 eV (1% of ωB97M-V's).", "of_which_eV": {"zero-point": -0.07, "spin–orbit": 0.01}, "dissociation_energy_of_Hf(NH2)(NMe2)2⁺_into_these_in_ωB97M-V_eV": 4.39}, {"dissociative ionisation": "e⁻ + Hf(NH2)(NMe2)2 → Hf(NH2)(NMe2) + NMe2⁺ (rearranged) + 2 e⁻", "eV": {"ωB97M-V": 9.44, "PBE0-D3(BJ)": 9.7, "r²SCAN-D4": 10.03, "B2GP-PLYP-D3(BJ)": 9.55}, "agreement": "They agree on its sign, and span 0.59 eV (6% of ωB97M-V's).", "of_which_eV": {"zero-point": 0.05, "spin–orbit": 0.03}, "dissociation_energy_of_Hf(NH2)(NMe2)2⁺_into_these_in_ωB97M-V_eV": 4.03}, {"dissociative attachment": "e⁻ + Hf(NH2)(NMe2)2 → Hf(NH2)(NMe2)⁻ + NMe2", "eV": {"ωB97M-V": 3.68, "PBE0-D3(BJ)": 3.64, "r²SCAN-D4": 3.66, "B2GP-PLYP-D3(BJ)": 3.8}, "agreement": "They agree on its sign, and span 0.16 eV (4% of ωB97M-V's).", "of_which_eV": {"zero-point": -0.17, "spin–orbit": -0.04}, "dissociation_energy_of_Hf(NH2)(NMe2)2⁻_into_these_in_ωB97M-V_eV": 3.85}, {"dissociative attachment": "e⁻ + Hf(NH2)(NMe2)2 → Hf(NH2)(NMe2) + NMe2⁻", "eV": {"ωB97M-V": 3.22, "PBE0-D3(BJ)": 3.41, "r²SCAN-D4": 3.64, "B2GP-PLYP-D3(BJ)": 3.36}, "agreement": "They agree on its sign, and span 0.42 eV (13% of ωB97M-V's).", "of_which_eV": {"zero-point": -0.17, "spin–orbit": 0.03}, "dissociation_energy_of_Hf(NH2)(NMe2)2⁻_into_these_in_ωB97M-V_eV": 3.39}, {"ion pair": "e⁻ + Hf(NH2)(NMe2)2 → Hf(NH2)(NMe2)⁺ + NMe2⁻ + e⁻", "eV": {"ωB97M-V": 9.34, "PBE0-D3(BJ)": 9.27, "r²SCAN-D4": 9.29, "B2GP-PLYP-D3(BJ)": 9.34}, "agreement": "They agree on its sign, and span 0.07 eV (1% of ωB97M-V's).", "of_which_eV": {"zero-point": -0.14, "spin–orbit": 0.01}}]}], "notes": ["In ωB97M-V the lowest dissociative ionisation here is e⁻ + Hf(NH2)(NMe2)2 → Hf(NH2)(NMe2) + NMe2⁺ (rearranged) + 2 e⁻, at 9.44 eV. Another is lower in PBE0-D3(BJ) and r²SCAN-D4.", "Of the thresholds given, the lowest whose ion keeps its own bonds is e⁻ + Hf(NH2)(NMe2)2 → Hf(NH2)(NMe2)⁺ + NMe2 + 2 e⁻, at 9.80 eV.", "In ωB97M-V the lowest dissociative attachment here is e⁻ + Hf(NH2)(NMe2)2 → Hf(NH2)(NMe2) + NMe2⁻, at 3.22 eV. It's the lowest in the other methods too."]}, "structures": [{"species": "Hf(NH2)(NMe2)2", "spin": "doublet", "⟨S²⟩_in_ωB97M-V": 0.75, "in_ωB97X-D3(BJ)": {"parts": [{"part": "Hf", "count": 1, "Hirshfeld_charge_e": 0.52, "Hirshfeld_spin": 0.93}, {"part": "NH2", "count": 1, "distances_Å": {"Hf–N": 2.053}, "Hirshfeld_charge_e": -0.21, "Hirshfeld_spin": 0.02}, {"part": "NMe2", "count": 2, "distances_Å": {"Hf–N": 2.034}, "Hirshfeld_charge_e": -0.16, "Hirshfeld_spin": 0.03}], "angles_degrees": {"N–Hf–N": [119, 122]}, "zero_point_energy_eV": 5.101, "atoms_Å": "Hf 0.000 0.000 0.000; N 0.205 0.468 1.989; H 0.602 1.319 2.366; H -0.072 -0.110 2.772; C 0.596 1.269 -2.835; N 0.632 1.343 -1.391; C 1.213 2.579 -0.903; H 0.151 0.316 -3.166; H -0.009 2.086 -3.275; H 1.610 1.331 -3.278; H 1.223 2.596 0.202; H 0.641 3.468 -1.236; H 2.261 2.707 -1.238; C -1.073 -2.363 -1.809; N -0.827 -1.789 -0.505; C -1.245 -2.654 0.582; H -0.742 -1.677 -2.606; H -2.149 -2.567 -1.974; H -0.529 -3.317 -1.949; H -2.331 -2.872 0.547; H -1.043 -2.179 1.559; H -0.707 -3.622 0.574"}}, {"species": "Hf(NH2)(NMe2)2⁺", "spin": "singlet", "spins_relaxed": ["singlet", "triplet"], "starts_relaxed": {"by the learned potential": 58, "by DFT": 5}, "in_ωB97X-D3(BJ)": {"parts": [{"part": "Hf", "count": 1, "Hirshfeld_charge_e": 1.01}, {"part": "NH2", "count": 1, "distances_Å": {"Hf–N": 2.004}, "Hirshfeld_charge_e": -0.09}, {"part": "NMe2", "count": 2, "distances_Å": {"Hf–N": 1.975}, "Hirshfeld_charge_e": 0.04}], "angles_degrees": {"N–Hf–N": [113, 114, 117]}, "zero_point_energy_eV": 5.177, "atoms_Å": "Hf 0.000 0.000 0.000; N 0.752 -0.141 1.852; H 1.236 0.620 2.319; H 0.814 -0.954 2.454; C 0.565 1.453 -2.514; N 0.823 1.439 -1.074; C 1.724 2.498 -0.627; H -0.158 0.663 -2.788; H 0.131 2.418 -2.826; H 1.488 1.279 -3.092; H 1.875 2.443 0.462; H 1.310 3.492 -0.867; H 2.710 2.405 -1.111; C -0.115 -2.307 -2.231; N -0.268 -1.743 -0.897; C -0.654 -2.736 0.110; H 0.209 -1.536 -2.943; H -1.066 -2.737 -2.588; H 0.645 -3.107 -2.227; H -1.610 -3.218 -0.152; H -0.800 -2.258 1.102; H 0.116 -3.515 0.235"}}, {"species": "Hf(NH2)(NMe2)2⁻", "spin": "singlet", "spins_relaxed": ["singlet", "triplet"], "starts_relaxed": {"by the learned potential": 58, "by DFT": 4}, "in_ωB97X-D3(BJ)": {"parts": [{"part": "Hf", "count": 1, "Hirshfeld_charge_e": 0.14}, {"part": "NH2", "count": 1, "distances_Å": {"Hf–N": 2.077}, "Hirshfeld_charge_e": -0.36}, {"part": "NMe2", "count": 2, "distances_Å": {"Hf–N": 2.083}, "Hirshfeld_charge_e": -0.39}], "angles_degrees": {"N–Hf–N": [113, 123, 124]}, "zero_point_energy_eV": 5.011, "atoms_Å": "Hf 0.000 0.000 0.000; N 0.208 0.452 2.016; H -0.508 0.898 2.580; H 1.039 0.286 2.572; C -0.089 1.211 -2.815; N 0.586 1.273 -1.541; C 1.589 2.304 -1.500; H -0.901 0.463 -2.788; H -0.561 2.179 -3.091; H 0.599 0.935 -3.647; H 2.086 2.318 -0.516; H 1.159 3.317 -1.674; H 2.383 2.154 -2.266; C -0.389 -2.332 -1.962; N -0.793 -1.800 -0.683; C -1.704 -2.672 0.011; H 0.362 -1.677 -2.437; H -1.245 -2.434 -2.670; H 0.078 -3.337 -1.873; H -2.644 -2.844 -0.560; H -1.990 -2.234 0.982; H -1.259 -3.673 0.213"}}], "run_times": ["ωB97X-D3(BJ) relaxations of a neutral species, with its vibrations, and its single points in four functionals and with spin–orbit coupling, and its ions at that structure, its Hartree–Fock orbitals and its dipole in small fields, in PySCF, 3 runs (13 to 22 atoms): 659 to 2,292 s each on 8 vCPUs (AMD EPYC, Intel Xeon).", "search over the ions' shapes, conformers and spins, with the learned potential OrbMol-v2, 5 runs (3 to 22 atoms): 16 to 275 s each on 4 vCPUs (AMD EPYC).", "ωB97X-D3(BJ) relaxations of a cation, with its vibrations, and its single points in four functionals and with spin–orbit coupling, in PySCF, 3 runs (13 to 22 atoms): 484 to 1,799 s each on 8 vCPUs (AMD EPYC).", "ωB97X-D3(BJ) relaxations of an anion, with its vibrations, and its single points in four functionals and with spin–orbit coupling, in PySCF, 3 runs (13 to 22 atoms): 832 to 2,368 s each on 8 vCPUs (AMD EPYC).", "ωB97X-D3(BJ) relaxations of a neutral species, with its vibrations, and its single points in four functionals and with spin–orbit coupling, and its ions at that structure, its Hartree–Fock orbitals and its dipole in small fields, in PySCF, 2 runs (3 to 9 atoms): 36 to 333 s each on 4 vCPUs (AMD EPYC).", "ωB97X-D3(BJ) relaxations of a cation, with its vibrations, and its single points in four functionals and with spin–orbit coupling, in PySCF, 2 runs (3 to 9 atoms): 22 to 185 s each on 4 vCPUs (AMD EPYC, Intel Xeon).", "ωB97X-D3(BJ) relaxations of an anion, with its vibrations, and its single points in four functionals and with spin–orbit coupling, in PySCF, 2 runs (3 to 9 atoms): 26 to 236 s each on 4 vCPUs (AMD EPYC).", "search over shapes, conformers and spins, with the learned potential OrbMol-v2 (13 atoms): 74 s on 4 vCPUs (AMD EPYC)."]}